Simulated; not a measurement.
{"formula": "BaAgSeBr", "space_group": "R-3m", "property": "refractive index and optical absorption", "method": {"name": "r²SCAN+rVV10 by independent particles, moved to HSE06's gap, without excitons, local fields, phonons or spin–orbit coupling", "program": "dft", "known_error": "In our tests on 54 crystals with direct gaps over 1.2 eV, it missed the refractive index measured below the gap by 3% on average, while Abbe numbers were about a quarter too high, and absorption near the edge was often only half the measured."}, "notes": ["Local fields would lower the index and the absorption most for light polarised perpendicular to its layers. In our tests on four layered semiconductors, that index less the one within the layers was 0.2 to 0.6 too high, so a large birefringence may be half the real one, and a small one many times too small or of the wrong sign.", "The onsets share the error of HSE06's gap. In our tests on 80 compounds of Cu or Ag, HSE06 missed the measured gap by 0.35 eV on average, and was usually too narrow.", "The remaining notes are on the crystal's structure and ground state.", "r²SCAN+rVV10 puts Cu's and Ag's filled d levels too high, so such a compound's gap is typically 0.6 to 1.1 eV too narrow, and can close."], "caution": "Some of these results are doubtful; see the notes after them.", "structure": {"cell": {"a": 4.633, "c": 40.244}, "sites": [["Ag", "6c", 0, 0, 0.1902], ["Ba", "6c", 0, 0, 0.4096], ["Se", "6c", 0, 0, 0.1225], ["Br", "6c", 0, 0, 0.2991]], "relaxed_in": "r²SCAN+rVV10", "starting_structure": "a calculated one from the Alexandria database"}, "values": {"refractive_index_at_long_wavelengths": 2.21, "electronic_permittivity": 4.9, "refractive_index_at_589_nm": 2.37, "refractive_index_at_589_nm_by_polarisation": {"across c": 2.41, "along c": 2.29}, "birefringence_at_long_wavelengths": 0.066, "birefringence_at_589_nm": 0.121, "abbe_number": null, "onset_of_direct_absorption_at_1_per_μm_eV": 2.5, "onset_above_band_gap_eV": 0.01, "onset_of_direct_absorption_at_10_per_μm_eV": 3.41, "direct_absorption_at_589_nm_per_μm": 0, "efficiency_of_an_ideal_solar_cell_0.5_μm_thick_by_direct_absorption_percent": 12.3}, "ground_state": {"method": "r²SCAN+rVV10", "program": "dft", "energy_above_hull_meV_per_atom": 84, "magnetic_order": "none"}, "notes_on_the_results": {"notes": ["Every transition is moved up by 0.59 eV, which makes the least direct gap 2.49 eV, as in HSE06. That is also its band gap.", "The transition across r²SCAN+rVV10's least direct gap, at Γ, is allowed: its Kane energy 2|p|²/m is 3.73 eV, as a mean over polarisations (4.9 across c and 1.5 along c). That is summed over the 3 transitions within about 0.03 eV of the lowest.", "The polarisations' onsets lie close together: their spread, from where one reaches 1 per μm to where all do, is 0.05 eV.", "Up to 9 eV, the mean ε₂, smoothed by 0.1 eV, has peaks of 6.0 at 4.9 eV and 6.2 at 7.3 eV.", "The mean index rises by 0.2453 from 656 to 486 nm, for an Abbe number of 5.6, which doesn't count, since the crystal absorbs at or near those wavelengths.", "Sunlight (AM1.5G) offers 6.3 mA/cm² above the band gap of 2.49 eV, of which a film 500 nm thick on a mirror, with no reflection at its front, absorbs 6.1. With only the radiative loss of a perfect absorber with that gap, a film's efficiency would be 12.3%.", "Spin–orbit coupling, which is left out, narrows the band gap by 0.08 eV, and may move the onsets by as much."]}, "run_times": {"this_property": ["HSE06 single point with band energies (8 atoms, 49 k-points, bands at 3 k-points): 30 s on 16 vCPUs (Intel Xeon).", "r²SCAN+rVV10 single point with independent-particle optics (8 atoms, 100 k-points, 106 bands, k·p interpolation between the k-points): 46 s on 4 vCPUs (Intel Xeon).", "r²SCAN+rVV10 single point with independent-particle optics (8 atoms, 100 k-points, 1 k-point for the optics, 26 empty bands): 31 s on 4 vCPUs (Intel Xeon).", "Together these used 13 vCPU-minutes."]}}